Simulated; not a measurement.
{"formula": "AgVO3·H2O", "space_group": "Pnma", "property": "point defect", "of": {"defect": "V vacancy"}, "method": {"name": "r²SCAN+rVV10 supercell at one k-point, searched from several starting structures in PBEsol, corrected for its size, and set against HSE06's band edges", "program": "VASP 6.6.1, with our DFT code for the band edges and the permittivity, and pydefect 0.10.1 for the correction"}, "notes": ["Charges from +3 to −5 were calculated, in a supercell of 128 atoms whose images lie 9.9 Å apart. There, at one mean-value k-point, away from Γ, VASP relaxed 75 defect structures with PBEsol, and then, with r²SCAN+rVV10, the best at each charge that the defect held. A relaxation stops, often at its first step in the second functional, once it is predicted to gain under 4 meV more in the first or 8 meV in the second, and that gain is counted. One that runs out of steps may have up to 50 meV left. The size correction (after Kumagai and Oba) uses a static permittivity taken as 6.3 to 14.6 by axis. In our DFT code's perturbation theory with r²SCAN a polar vibration is too near zero in frequency to fix the permittivity, and that vibration is taken as real and very soft.", "Each charge's spin was chosen at a k-point that splits degenerate levels, and in PBEsol unless another came close there, so a higher one may be the true one. Only the nearest neighbours are listed, so longer bonds may be left out.", "The remaining notes are on the crystal's structure and ground state.", "r²SCAN+rVV10 puts Cu's and Ag's filled d levels too high, so such a compound's gap is typically 0.8 to 1.5 eV too narrow, and can close."], "caution": "Some of these results are doubtful; see the notes after them.", "values": {"stable_charges": null, "transition_levels": null, "formation_energy_with_fermi_level_at_valence_band_top_eV": null, "formation_energy_with_fermi_level_in_mid_gap_eV": null}, "structure": {"cell": {"a": 6.565, "b": 3.69, "c": 15.382}, "sites": [["Ag", "4c", 0.0861, 0.25, 0.0941], ["V", "4c", 0.3804, 0.25, 0.9387], ["O", "4c", 0.0842, 0.25, 0.4685], ["O", "4c", 0.1243, 0.25, 0.9453], ["O", "4c", 0.1995, 0.25, 0.2282], ["O", "4c", 0.4513, 0.25, 0.8372], ["H", "8d", 0.1427, 0.0449, 0.2608]], "relaxed_in": "r²SCAN+rVV10", "starting_structure": "a measured one from the Crystallography Open Database"}, "ground_state": {"method": "r²SCAN+rVV10", "program": "our DFT code", "energy_above_hull_meV_per_atom": 57, "magnetic_order": "none"}, "notes_on_the_results": {"notes": ["The band edges are HSE06's, by our DFT code, 3.3 eV apart. Aligned by the mean electrostatic potential, HSE06's valence-band top lies 0.73 eV below r²SCAN+rVV10's, and its conduction-band bottom 0.57 eV above r²SCAN+rVV10's, whose gap is 2.04 eV with the supercell's settings. Unless it is said below, a deep level stays put while those edges move, so its depth changes by that edge's shift.", "The defect's levels aren't settled, since at a charge of −3 a run didn't finish or didn't settle.", "The study goes on without counting those runs of the defect, so none of the numbers below is settled. As the Fermi level rises through the gap, the defect's charge goes from +3 to +1, then 0, then −1, then −2, then −3. (+3/+1) lies 0.05 eV above the valence-band top and 3.28 eV below the conduction-band bottom. It takes more than one electron at once (negative U), and there the charge +2 lies 0.11 eV higher. (+1/0) lies 0.35 eV above the valence-band top and 2.98 eV below the conduction-band bottom. (0/−1) lies 1.71 eV above the valence-band top and 1.62 eV below the conduction-band bottom. (−1/−2) lies 2.05 eV above the valence-band top and 1.28 eV below the conduction-band bottom. (−2/−3) lies 2.99 eV above the valence-band top and 0.35 eV below the conduction-band bottom.", "At a charge of −3, one Ag atom nearby moves 1.2 Å towards the site, and then has 7 O at 2.34 to 2.62 Å, and two O have formed a bond of 1.47 Å. At a charge of −2, with one unpaired electron and 55% of the atoms' spin on two O, one O atom nearby moves 3.2 Å, into the empty site, and then has 1 O at 1.34 Å and 1 H at 1.62 Å, while 2 other O atoms move 1.8 Å. At a charge of −1, with two unpaired electrons and 71% of the atoms' spin on two O, one O atom nearby moves 1.2 Å, and then has 1 O at 1.28 Å. At a charge of 0, with one unpaired electron and 68% of the atoms' spin on two O, one O atom nearby moves 2.7 Å, into the empty site, and then has 1 O at 1.25 Å, while 2 other O atoms move 1.7 to 1.8 Å. At a charge of +1, one O atom nearby moves 2.7 Å, into the empty site, and then has 1 O at 1.27 Å, while 2 other O atoms move 1.7 Å.", "Formation energy, not settled: 3.18 eV with the Fermi level in mid-gap (2.73 eV at the valence-band top and −0.07 eV at the conduction-band bottom), under the conditions of growth that favour the defect most, with a chemical potential, counted from the element at 0 K, of −6.12 eV for V, in equilibrium with elemental Ag, O₂ gas at 1000 K and 1 bar and solid AgVO₃ from the Materials Project. Under the conditions that favour it least, it costs 0.10 eV more. Where the energy is below zero, the defect would form until it had moved the Fermi level. These energies put the crystal 57 meV per atom above its competing phases of other formulas, so it is taken as level with them, which narrows the chemical potentials' range or fixes them.", "At a charge of −1 the defect can capture a hole from the valence-band top, which frees 1.71 eV. Its luminescence isn't settled, since its levels aren't, so these numbers are only for information. The atoms then rearrange, by 24.2 amu^½ Å in mass-weighted distance, and give 1.03 eV to phonons, so the emission peaks at 0.68 eV. Of that relaxation, 0.19 eV is the correction for the cell's size, mostly for the ions' polarisation beyond it. The motion and its forces are only those within the cell. An atom moves by 1.5 Å or more, so that distance is too long if a like site lies nearer. By the forces that set off that motion, the phonons' mean energy is 37 meV, and so the Huang–Rhys factor is 28. That makes the band 0.46 eV wide at half its height in the cold, and 0.59 eV at 300 K. The two states' parabolas cross 0.11 eV up, which is the classical barrier to capture without light. Any error in HSE06's gap passes into these energies.", "At a charge of +1, −1 and −3 at least one starting structure didn't settle, or rearranged the whole cell, and is left out. At a charge of −3 or above, the vacancy's holes can bond the anions around it in many ways. So further starting structures brought those anions together, or moved one towards the empty site. The most promising new structures, if any, were also relaxed in r²SCAN+rVV10, and count where it finds them clearly lower. A still lower one isn't ruled out. That near the valence-band top, and at so high a charge, (+3/+1) may not lie in the gap at all, given the error of the correction for the cell's size. Not every starting structure settled in the search for a distortion that traps a hole at a charge of −3, so a lower state at a charge of −2 may have been missed. (+1/0) lies inside r²SCAN+rVV10's own valence band, and is in the gap only if it really stays put while that edge moves to HSE06's.", "The remaining notes are on the crystal's structure and ground state.", "The crystal's relaxation moved far from the starting structure.", "Its volume ends 9% smaller and its cell's a ends 8% shorter than in the measured structure from which it began. The calculation leaves out thermal and zero-point expansion."], "on_the_method": {"known_error": "This sort of defect wasn't checked systematically, but donors' levels deeper than 0.1 eV were 0.4 eV from measured ones on average, and anion vacancies' 0.6 eV; formation energies were 0.5 eV off for Schottky and Frenkel pairs, nearly all in halides, and a like calculation of neutral oxygen vacancies was 0.8 eV off."}}, "run_times": {"this_property": ["Our DFT code, r²SCAN single point (32 atoms, 24 k-points): 12 s on 4 vCPUs (AMD EPYC).", "Our DFT code, r²SCAN single point (32 atoms, 108 k-points): 17 s on 16 vCPUs (AMD EPYC).", "Our DFT code, r²SCAN single point with band energies, 3 runs (32 atoms, 24 k-points): from 10 s (bands at 25 k-points) to 14 s (bands at 36 k-points) on 16 vCPUs (AMD EPYC), summing to 38 s.", "Our DFT code, HSE06 single point with band energies (32 atoms, 24 k-points, bands at 3 k-points): 2.7 min on 16 vCPUs (AMD EPYC).", "Our DFT code, r²SCAN single point with band energies (32 atoms, 64 k-points, bands at 4 k-points): 9 s on 16 vCPUs (AMD EPYC).", "Our DFT code, r²SCAN DFPT Γ-point phonons, permittivity and Born charges with their ground state (32 atoms, 40 k-points, further k-points of its own for the field's response): 76 s on 16 vCPUs (AMD EPYC).", "pydefect, finite-size charge corrections, 88 runs: 2 to 4 s each on 4 vCPUs, summing to 3.9 min.", "Its runs, timed or not, include those on the perfect crystal, and any on an element, but not those behind its hull of competing phases."]}}